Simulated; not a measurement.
{"formula": "SrS", "space_group": "Fm-3m", "property": "point defect", "of": {"defect": "interstitial Sr"}, "method": {"name": "r²SCAN+rVV10 supercell at one k-point, searched from several starting structures in PBEsol, corrected for its size, and set against HSE06's band edges", "program": "VASP 6.6.1, with our DFT code for the band edges and the permittivity, and pydefect 0.10.1 for the correction", "known_error": "This sort of defect wasn't checked systematically, but donors' levels deeper than 0.1 eV were 0.4 eV from measured ones on average, and anion vacancies' 0.6 eV; formation energies were 0.5 eV off for Schottky and Frenkel pairs, nearly all in halides, and a like calculation of neutral oxygen vacancies was 0.8 eV off."}, "notes": ["Charges from +2 to 0 were calculated, in a supercell of 54 atoms whose images lie 12.8 Å apart. There, at one mean-value k-point, away from Γ, VASP relaxed four defect structures with PBEsol, and then, with r²SCAN+rVV10, the best at each charge that the defect held. A relaxation stops, often at its first step in the second functional, once it is predicted to gain under 4 meV more in the first or 8 meV in the second, and that gain is counted. One that runs out of steps may have up to 50 meV left. The size correction (after Kumagai and Oba) uses a static permittivity of 10.2.", "The remaining notes are on the crystal's structure and ground state.", "The gap in r²SCAN+rVV10 is typically 20 to 30% too narrow, by our tests."], "caution": "Some of these results are doubtful; see the notes after them.", "structure": {"cell": {"a": 6.016}, "sites": [["Sr", "4a", 0, 0, 0], ["S", "4b", 0.5, 0.5, 0.5]], "relaxed_in": "r²SCAN+rVV10", "starting_structure": "a measured one from the Crystallography Open Database"}, "values": {"host_band_gap_eV": 3.45, "stable_charges": [2, 1, 0], "further_charges_may_be_stable": true, "transition_levels": [{"charges": "+2/+1", "above_valence_band_eV": 3.18, "below_conduction_band_eV": 0.27}, {"charges": "+1/0", "above_valence_band_eV": null, "below_conduction_band_eV": null}], "formation_energy_with_fermi_level_at_valence_band_top_eV": {"+2": -1.36, "+1": 1.82, "0": null}, "formation_energy_with_fermi_level_in_mid_gap_eV": 2.08, "growth_for_these_energies": {"favours_the_defect": "most", "chemical_potentials_from_elements_at_0_K_eV": {"Sr": 0.0}, "in_equilibrium_with": ["elemental Sr"]}, "opposite_growth": {"chemical_potentials_from_elements_at_0_K_eV": {"Sr": -4.98}, "in_equilibrium_with": ["elemental S"], "adds_to_formation_energy_eV": 4.98}, "unpaired_electrons": {"+2": 0, "+1": 1}}, "ground_state": {"method": "r²SCAN+rVV10", "program": "our DFT code", "energy_above_hull_meV_per_atom": 0, "magnetic_order": "none"}, "notes_on_the_results": {"notes": ["Aligned by the mean electrostatic potential, HSE06's valence-band top lies 0.40 eV below r²SCAN+rVV10's, and its conduction-band bottom 0.22 eV above r²SCAN+rVV10's, whose gap is 2.82 eV with the supercell's settings. Unless it is said below, a deep level stays put while those edges move, so its depth changes by that edge's shift.", "The level (+1/0) isn't given: a further electron may well be held like the one before it, but this method can't show how deeply. It isn't known whether the defect can turn negative. At a charge of +1 the electron has a wide orbital made of the band's own states, so that electron's energy is counted from the conduction-band bottom, and moves with it from r²SCAN to HSE06.", "At a charge of +2, it has 4 S at 2.68 Å and 4 Sr at 3.06 Å. At a charge of +1, with one unpaired electron and 32% of the atoms' spin on four Sr, it has 4 S at 2.70 Å and 4 Sr at 3.02 Å.", "The following capture's numbers are only for information, and aren't settled, since a carrier has a wide orbital, which so small a cell confines. At a charge of +1 the defect can capture a hole from the valence-band top, which frees 3.18 eV. The atoms then move, by 1.0 amu^½ Å in mass-weighted distance, and give 0.21 eV to phonons, so the emission peaks at 2.97 eV. Of that relaxation, 0.18 eV is the correction for the cell's size, mostly for the ions' polarisation beyond it. The motion and its forces are only those within the cell. They relax too little within the cell for the phonons' energy to be told from noise, but by a classical estimate the band is 0.25 eV wide at half its height at 300 K. As it came, that energy is 30 meV, for a Huang–Rhys factor of 7.0, which is only for information. The two states' parabolas cross 10.3 eV up, which is the classical barrier to capture without light. Any error in HSE06's gap passes into these energies.", "These further numbers aren't settled. By r²SCAN+rVV10's own states, at +2, +1 and 0, (+1/0) lies 0.02 eV inside the conduction band. A carrier in a wide orbital is counted from its band edge there, and moves with it from r²SCAN to HSE06. The energy of so spread an electron depends on the cell. At its one k-point, the perfect crystal's lowest empty level lies 0.40 eV above the conduction-band bottom.", "These numbers aren't settled, and are only for information. With the Fermi level at the valence-band top, the formation energy came out at 5.21 eV or less at a charge of 0. A bound isn't a run's energy, but that of the next charge with a weakly bound carrier added.", "With the Fermi level less than 0.68 eV above the valence-band top its energy is below zero, so it would form until it had pushed the Fermi level back.", "Only the nearest neighbours are listed, so longer bonds may be left out. HSE06 often makes so wide a gap too narrow, by a few tenths of an eV or, in the widest, by over 2 eV, so levels may lie further from one edge or both than is given, and one just inside the true gap may be missed. The edges' error also passes into the formation energies of charged states, and of those with a shallow or localised carrier."]}, "run_times": {"this_property": ["Our DFT code, r²SCAN single point, 2 runs (2 atoms): 4 s (9×9×9 k-mesh) and 6 s (6×6×6 k-mesh) on 4 vCPUs (AMD EPYC).", "Our DFT code, r²SCAN single point with band energies, 3 runs (2 atoms): from 4 s (6×6×6 k-mesh, bands at 46 k-points) to 4 s (7×7×7 k-mesh, bands at 4 k-points) on 4 vCPUs (AMD EPYC), summing to 12 s.", "Our DFT code, HSE06 single point (2 atoms, 6×6×6 k-mesh): 4 s on 16 vCPUs (AMD EPYC).", "Our DFT code, r²SCAN DFPT Γ-point phonons, permittivity and Born charges with their ground state (2 atoms, 6×6×6 k-mesh, further k-points of its own for the field's response): 7 s on 4 vCPUs (AMD EPYC).", "pydefect, finite-size charge corrections, 7 runs: 2 to 3 s each on 4 vCPUs (AMD EPYC), summing to 18 s.", "Its runs, timed or not, include those on the perfect crystal, and any on an element, but not those behind its hull of competing phases."]}}